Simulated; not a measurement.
{"formula": "NiRhAl2", "space_group": "P4/mmm", "property": "orbital make-up of the electronic states", "method": {"name": "r²SCAN, with Löwdin's projections of the states", "program": "our DFT code", "known_error": "In our tests on 61 crystals, our DFT code and VASP agreed within 0.05 eV on a centre and 1 point on a share nine times in ten, but another choice of orbitals often changes a share by 10 to 60% of itself, and typically moves a centre by 0.1 eV, or by 0.3 for an early metal's d and 0.7 for a metal's p."}, "notes": ["Our DFT code projects the states on free atoms' orbitals, made orthogonal by Löwdin's method, and our own script averages over energy, so counts and shares are approximate.", "A shell's centre is the mean energy of the middle 80% of its filled states, over all its element's atoms, and its marks are the means around their 10% and 90% points. Its count includes its share of the bonds, so a formally empty shell has one too.", "Energies are from the Fermi level, and states are counted down to −12 eV, or −17 for Al 3p. A shell may have gaps between its marks, so its centre is a mean and needn't be a level. Weight in a distant band can pull a mark far out, and the centre too.", "Densities of states are of both spins, and are converged to about 5%, except beside narrow peaks and in dips. Those at the Fermi level are averaged over about 0.1 eV, so beside a steep edge they take in its tail.", "The rest of the states lies in shells that aren't named, such as most elements' outer s, or in no orbital, as between the atoms. Most metals' empty p shells aren't projected on, so their neighbours' counts and shares take in part of that weight."], "caution": "The crystal's structure or ground state is in some doubt; see the notes after the results.", "structure": {"cell": {"a": 4.171, "c": 2.899}, "sites": [["Ni", "1a", 0, 0, 0], ["Rh", "1c", 0.5, 0.5, 0], ["Al", "2e", 0, 0.5, 0.5]], "relaxed_in": "r²SCAN", "starting_structure": "a calculated one from the Alexandria database"}, "values": {"filled_shells": {"Ni 3d": {"electrons_per_atom": 9.0, "centre_eV": -2.32, "lower_mark_eV": -3.9, "upper_mark_eV": -1.2}, "Rh 4d": {"electrons_per_atom": 8.5, "centre_eV": -3.61, "lower_mark_eV": -5.9, "upper_mark_eV": -1.7}, "Al 3p": {"electrons_per_atom": 2.2, "centre_eV": -4.64, "lower_mark_eV": -8.3, "upper_mark_eV": -1.4}}, "states_at_the_fermi_level_per_eV_per_atom": 0.51, "mean_states_per_eV_per_atom_in_ranges_from_the_fermi_level": {"−1.5 to 0 eV": 0.35, "−0.3 to 0 eV": 0.53, "0 to 0.3 eV": 0.5, "0 to 1.5 eV": 0.34}, "shares_at_the_fermi_level_percent": {"Rh 4d": 33, "Ni 3d": 31, "Al 3p": 26, "the rest": 10}, "states_at_the_fermi_level_per_eV_per_atom_of_its_element": {"Ni 3d": 0.64, "Rh 4d": 0.67, "Al 3p": 0.26}}, "ground_state": {"method": "r²SCAN", "program": "our DFT code", "energy_above_hull_meV_per_atom": 48, "magnetic_order": "none"}, "notes_on_the_results": {"notes": ["Within 1.5 eV of the Fermi level the density of states, per eV and atom and averaged over about 0.1 eV, is highest (0.55) at −0.30 eV. It stays above half of that from −0.58 to +1.08 eV. Within 1.5 eV of the Fermi level it is lowest (0.19) at −0.80 eV.", "The remaining notes are on the crystal's structure and ground state.", "Another structure of this formula, one built by analogy with a form of CoNiAl₂, in space group P4/mmm too but with its atoms arranged differently, lies 24 meV per atom below the crystal."]}, "run_times": {"this_property": ["Our DFT code, r²SCAN single point with density of states (4 atoms, 972 k-points, 5,888-point k-mesh for the density of states): 15 s on 4 vCPUs (AMD EPYC)."]}}